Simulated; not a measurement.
{"material": "amorphous Al₀.₆B₀.₄O₁.₅ on SiGe", "family": "amorphous insulators on silicon, germanium and other cubic channels", "design": {"channel": "SiGe", "host": "Al", "guest": "B", "share": 0.4, "nitrogen": 0}, "what": "one cell of amorphous Al₀.₆B₀.₄O₁.₅", "formula": "Al30B20O75", "method": "Quenched from the melt with the learned potential PET-MAD, which also gave the vibrations, and relaxed with its cell in r²SCAN (our DFT code). The gap with vibrations is from one snapshot, so its difference from the gap at rest is noisy. A gap is at Γ. It passes over one filled level for every 20 anions, and up to as many empty ones that are spread over fewer than ten atoms. The optical permittivity is from r²SCAN in VASP.", "check_against_measurements": {"summary": "This method failed its check, against internal photoemission from one group on 12 channels and photoemission from seven groups on silicon. Between channels, a change in the insulator's conduction edge over the channel's valence edge was 0.68 eV off (root mean square), where 0.5 was allowed and predicting no change gives 0.70. A change of insulator was 0.69 eV off for electrons, against 0.64, and 0.87 for holes, against 0.92. Without silica, both were about twice as far off as predicting no change. Against internal photoemission, the conduction edges of insulators other than silica lay 0.5 eV too low on silicon, on average, and 0.5 eV too high on germanium. Barriers for holes were 0.7 eV too high on average, and Al₂O₃'s and HfO₂'s on silicon 0.9 to 2.3 eV too high. Nine of the alloy channels weren't compared, SiGe among them. The channel's gap, which the barrier for electrons subtracts, is unchecked, as are the density, the permittivity and the bonds.", "properties": {}}, "caveats": ["By our own rule, a cell is partly crystallised if its cations' strongest Bragg peak is over half a perfect crystal's. Glassy ones have 0.15 to 0.4 of it, and some lie between.", "The hybrid's gaps of these glasses can miss those of real films by about 2 eV either way. Silica's is 9.9 eV against a measured 8.9 (Afanas'ev and Stesmans, 2000)."], "quench_ps": 14.4, "partly_crystallised": false, "density_g_cm3": 2.304, "optical_permittivity_zz": 2.296, "gap_ev": {"r2scan": 4.76, "hse06": 5.917, "dielectric_dependent_pbe0": 8.544, "dielectric_dependent_pbe0_with_vibrations": 8.201}, "cations": {"Al": {"anions_around": 4.367, "median_bond_angstrom": 1.801}, "B": {"anions_around": 2.95, "median_bond_angstrom": 1.367}}, "largest_force_left_ev_angstrom": 0.05, "structure_from_learned_potential": {"lattice_angstrom": [[11.728, 0.0, 0.0], [0.0, 11.728, 0.0], [0.0, 0.0, 11.728]], "sites_fractional": [["O", 0.639, 0.0766, 0.9648], ["O", 0.5011, 0.5252, 0.5023], ["O", 0.7816, 0.748, 0.0444], ["O", 0.8017, 0.5035, 0.0329], ["Al", 0.475, 0.101, 0.4783], ["B", 0.9951, 0.1298, 0.4986], ["Al", 0.8964, 0.9397, 0.6022], ["Al", 0.7334, 0.0753, 0.8], ["O", 0.7179, 0.2661, 0.3006], ["O", 0.8885, 0.9173, 0.2401], ["B", 0.843, 0.9063, 0.842], ["B", 0.7515, 0.4843, 0.9273], ["B", 0.556, 0.1362, 0.0218], ["O", 0.9792, 0.4772, 0.1248], ["O", 0.1998, 0.3609, 0.0854], ["O", 0.0852, 0.1878, 0.7806], ["O", 0.9622, 0.6123, 0.9755], ["Al", 0.465, 0.6346, 0.1828], ["Al", 0.3607, 0.0271, 0.0168], ["Al", 0.9514, 0.2252, 0.8613], ["O", 0.4006, 0.7407, 0.0915], ["B", 0.9926, 0.9008, 0.1864], ["Al", 0.6646, 0.9298, 0.4248], ["Al", 0.852, 0.0213, 0.3506], ["O", 0.831, 0.9536, 0.735], ["Al", 0.4917, 0.4412, 0.6226], ["Al", 0.7081, 0.5657, 0.2291], ["Al", 0.1167, 0.2641, 0.3739], ["O", 0.5208, 0.9533, 0.4776], ["O", 0.8465, 0.1267, 0.8773], ["O", 0.2166, 0.5493, 0.4738], ["O", 0.3169, 0.6218, 0.8803], ["O", 0.9659, 0.1091, 0.3853], ["Al", 0.6221, 0.1573, 0.2692], ["O", 0.6636, 0.5637, 0.8995], ["B", 0.3276, 0.2417, 0.5963], ["O", 0.5926, 0.166, 0.5397], ["O", 0.9826, 0.0583, 0.5848], ["Al", 0.6555, 0.68, 0.9988], ["B", 0.5257, 0.8426, 0.5347], ["O", 0.4483, 0.146, 0.9882], ["O", 0.68, 0.8306, 0.3142], ["O", 0.2755, 0.6317, 0.6807], ["Al", 0.3557, 0.183, 0.2447], ["Al", 0.0929, 0.687, 0.1941], ["B", 0.8697, 0.4427, 0.5136], ["Al", 0.7329, 0.7127, 0.4034], ["O", 0.4637, 0.9247, 0.0384], ["B", 0.4717, 0.8141, 0.0231], ["O", 0.219, 0.7823, 0.4988], ["O", 0.1811, 0.6443, 0.0915], ["O", 0.5896, 0.1965, 0.1223], ["O", 0.0383, 0.5927, 0.3013], ["O", 0.2498, 0.9377, 0.363], ["O", 0.7745, 0.3991, 0.8596], ["O", 0.6322, 0.7964, 0.5131], ["O", 0.0417, 0.6379, 0.5484], ["O", 0.7063, 0.9432, 0.1078], ["Al", 0.157, 0.5535, 0.6156], ["O", 0.2132, 0.1657, 0.3077], ["B", 0.9181, 0.5294, 0.0406], ["Al", 0.2013, 0.0244, 0.2524], ["B", 0.6982, 0.9786, 0.0014], ["O", 0.3116, 0.0646, 0.156], ["O", 0.7202, 0.2042, 0.6967], ["O", 0.7036, 0.0493, 0.3289], ["O", 0.9297, 0.8449, 0.8822], ["Al", 0.7631, 0.8208, 0.1871], ["O", 0.4398, 0.7978, 0.5907], ["O", 0.2216, 0.3529, 0.4301], ["O", 0.3891, 0.5294, 0.1037], ["O", 0.8047, 0.4484, 0.265], ["O", 0.3953, 0.3331, 0.6078], ["O", 0.0782, 0.9731, 0.1928], ["B", 0.2554, 0.958, 0.8071], ["O", 0.9451, 0.442, 0.4376], ["O", 0.851, 0.6839, 0.4907], ["O", 0.6486, 0.586, 0.3754], ["Al", 0.06, 0.2992, 0.6658], ["Al", 0.3068, 0.6349, 0.0242], ["O", 0.4801, 0.1413, 0.3274], ["O", 0.7949, 0.4346, 0.5892], ["Al", 0.1198, 0.6513, 0.4183], ["O", 0.0006, 0.7954, 0.1261], ["O", 0.2641, 0.8577, 0.7511], ["O", 0.2257, 0.2389, 0.6628], ["O", 0.6266, 0.4185, 0.197], ["B", 0.7184, 0.3683, 0.2554], ["Al", 0.9594, 0.4608, 0.2829], ["Al", 0.0577, 0.3429, 0.1011], ["O", 0.2415, 0.0543, 0.7399], ["B", 0.9441, 0.7131, 0.5514], ["Al", 0.2988, 0.4255, 0.1655], ["Al", 0.5282, 0.3429, 0.1035], ["Al", 0.299, 0.7832, 0.6308], ["O", 0.803, 0.6809, 0.2557], ["O", 0.1513, 0.7644, 0.3182], ["O", 0.6078, 0.6343, 0.136], ["B", 0.531, 0.578, 0.4059], ["Al", 0.5551, 0.4609, 0.8428], ["O", 0.0482, 0.2353, 0.5138], ["O", 0.9646, 0.8111, 0.6044], ["Al", 0.9232, 0.7519, 0.9951], ["O", 0.7419, 0.9308, 0.9014], ["O", 0.3488, 0.1483, 0.5322], ["O", 0.2613, 0.494, 0.2902], ["O", 0.0367, 0.3287, 0.2613], ["O", 0.9195, 0.3042, 0.7287], ["Al", 0.7678, 0.3475, 0.7159], ["B", 0.1868, 0.1528, 0.7352], ["O", 0.9902, 0.2814, 0.9905], ["O", 0.5459, 0.763, 0.9511], ["O", 0.5312, 0.3855, 0.9649], ["B", 0.3434, 0.592, 0.7751], ["O", 0.6093, 0.4068, 0.7126], ["O", 0.4388, 0.5245, 0.7526], ["B", 0.6343, 0.1396, 0.6436], ["B", 0.2134, 0.8361, 0.3947], ["B", 0.2387, 0.46, 0.3964], ["O", 0.2644, 0.9723, 0.9215], ["O", 0.4027, 0.3144, 0.1878], ["O", 0.4579, 0.6252, 0.3287], ["O", 0.1055, 0.4373, 0.675], ["O", 0.6131, 0.0457, 0.7082], ["O", 0.8086, 0.9487, 0.4784]]}, "structure_after_r2scan": {"lattice_angstrom": [[11.745, -0.098, -0.11], [-0.098, 12.085, -0.078], [-0.11, -0.078, 11.302]], "sites_fractional": [["O", 0.6442, 0.0722, 0.9677], ["O", 0.5062, 0.512, 0.4982], ["O", 0.7767, 0.7453, 0.0365], ["O", 0.7929, 0.5133, 0.0465], ["Al", 0.4778, 0.0946, 0.4802], ["B", 0.9912, 0.1364, 0.4969], ["Al", 0.9045, 0.9442, 0.595], ["Al", 0.7362, 0.07, 0.8004], ["O", 0.7169, 0.2737, 0.316], ["O", 0.8883, 0.916, 0.2325], ["B", 0.8365, 0.8992, 0.8316], ["B", 0.7437, 0.4888, 0.935], ["B", 0.5624, 0.1328, 0.0244], ["O", 0.9776, 0.477, 0.1232], ["O", 0.1982, 0.3658, 0.0784], ["O", 0.0858, 0.1933, 0.7827], ["O", 0.953, 0.6091, 0.9712], ["Al", 0.4664, 0.6339, 0.1858], ["Al", 0.361, 0.0253, 0.0155], ["Al", 0.9528, 0.218, 0.8641], ["O", 0.4003, 0.7379, 0.0966], ["B", 0.992, 0.8995, 0.179], ["Al", 0.6666, 0.9292, 0.4207], ["Al", 0.8515, 0.0223, 0.3409], ["O", 0.8269, 0.948, 0.7236], ["Al", 0.4921, 0.4295, 0.618], ["Al", 0.7137, 0.5642, 0.2257], ["Al", 0.1195, 0.2691, 0.3765], ["O", 0.5242, 0.9522, 0.4759], ["O", 0.8563, 0.1138, 0.8759], ["O", 0.2109, 0.5498, 0.474], ["O", 0.3271, 0.62, 0.8799], ["O", 0.9629, 0.1131, 0.3792], ["Al", 0.625, 0.1633, 0.2801], ["O", 0.6547, 0.561, 0.9005], ["B", 0.3321, 0.2306, 0.5998], ["O", 0.5967, 0.1674, 0.5351], ["O", 0.9779, 0.0688, 0.5869], ["Al", 0.6469, 0.6806, 0.9954], ["B", 0.5304, 0.8456, 0.5381], ["O", 0.4546, 0.1373, 0.989], ["O", 0.6811, 0.8271, 0.3118], ["O", 0.2796, 0.6327, 0.6777], ["Al", 0.3549, 0.1845, 0.2453], ["Al", 0.0884, 0.69, 0.188], ["B", 0.8736, 0.4453, 0.5208], ["Al", 0.7352, 0.7155, 0.4066], ["O", 0.4533, 0.9196, 0.041], ["B", 0.4666, 0.8126, 0.0255], ["O", 0.2267, 0.7799, 0.4931], ["O", 0.175, 0.649, 0.0822], ["O", 0.5972, 0.1991, 0.1247], ["O", 0.0406, 0.5977, 0.301], ["O", 0.2434, 0.9424, 0.365], ["O", 0.775, 0.4064, 0.8683], ["O", 0.6364, 0.8028, 0.5178], ["O", 0.0471, 0.6474, 0.5556], ["O", 0.6998, 0.9312, 0.1063], ["Al", 0.1535, 0.5547, 0.6196], ["O", 0.2112, 0.1697, 0.3091], ["B", 0.9125, 0.5313, 0.0431], ["Al", 0.1969, 0.0297, 0.252], ["B", 0.6955, 0.9718, 0.9998], ["O", 0.309, 0.0676, 0.1559], ["O", 0.7178, 0.206, 0.7077], ["O", 0.7032, 0.0499, 0.3231], ["O", 0.9194, 0.8333, 0.8683], ["Al", 0.7639, 0.8156, 0.1836], ["O", 0.4448, 0.802, 0.5962], ["O", 0.222, 0.3578, 0.4376], ["O", 0.3861, 0.5318, 0.104], ["O", 0.8078, 0.451, 0.2756], ["O", 0.4007, 0.3201, 0.6039], ["O", 0.0776, 0.9713, 0.1848], ["B", 0.2438, 0.9597, 0.7986], ["O", 0.9545, 0.4518, 0.45], ["O", 0.8526, 0.6909, 0.5021], ["O", 0.653, 0.5894, 0.3787], ["Al", 0.0594, 0.3047, 0.672], ["Al", 0.3042, 0.6342, 0.0261], ["O", 0.4801, 0.1423, 0.3276], ["O", 0.7948, 0.4314, 0.5924], ["Al", 0.1272, 0.6597, 0.4199], ["O", 0.9975, 0.7951, 0.1184], ["O", 0.2611, 0.8585, 0.7496], ["O", 0.2309, 0.2334, 0.6662], ["O", 0.6292, 0.4184, 0.2029], ["B", 0.72, 0.3723, 0.2674], ["Al", 0.9635, 0.4659, 0.2888], ["Al", 0.0575, 0.3478, 0.1022], ["O", 0.2115, 0.0439, 0.7235], ["B", 0.9528, 0.724, 0.5515], ["Al", 0.3033, 0.4227, 0.1616], ["Al", 0.5327, 0.3375, 0.1078], ["Al", 0.3045, 0.7814, 0.6325], ["O", 0.8054, 0.6814, 0.2555], ["O", 0.1489, 0.7698, 0.3115], ["O", 0.6069, 0.6309, 0.1359], ["B", 0.5362, 0.5757, 0.408], ["Al", 0.55, 0.4561, 0.8434], ["O", 0.0456, 0.2397, 0.5153], ["O", 0.9839, 0.8267, 0.5859], ["Al", 0.9168, 0.7459, 0.9859], ["O", 0.7389, 0.9294, 0.8943], ["O", 0.3529, 0.1353, 0.5401], ["O", 0.2664, 0.4892, 0.2902], ["O", 0.039, 0.3375, 0.2655], ["O", 0.919, 0.3045, 0.7351], ["Al", 0.7668, 0.3469, 0.7222], ["B", 0.1794, 0.149, 0.7301], ["O", 0.9836, 0.2751, 0.9994], ["O", 0.5411, 0.7655, 0.9507], ["O", 0.5279, 0.3807, 0.9664], ["B", 0.3484, 0.5885, 0.7711], ["O", 0.6086, 0.4008, 0.7138], ["O", 0.4365, 0.5159, 0.7473], ["B", 0.6371, 0.1418, 0.6439], ["B", 0.2127, 0.8401, 0.3903], ["B", 0.2383, 0.4609, 0.399], ["O", 0.2586, 0.985, 0.915], ["O", 0.4032, 0.3126, 0.1869], ["O", 0.4608, 0.6285, 0.3362], ["O", 0.109, 0.4385, 0.6811], ["O", 0.6164, 0.0458, 0.7021], ["O", 0.8128, 0.9489, 0.47]]}, "run_times": ["r²SCAN and HSE06 on the channel's crystal in our DFT code (8 atoms): 40 s on 16 vCPUs (AMD EPYC).", "melt, quench and vibrations of the glass with PET-MAD, 6 runs (125 atoms): 1,230 to 2,895 s each on 4 vCPUs (AMD EPYC, Intel Xeon).", "r²SCAN relaxation of the glass in our DFT code, 6 runs (125 atoms): 151 to 278 s each on 16 vCPUs (AMD EPYC).", "levels of the glass in our DFT code, once with HSE06 and twice with dielectric-dependent PBE0, 6 runs (125 atoms): 172 to 465 s each on 16 vCPUs (AMD EPYC, Intel Xeon).", "melt and quench of the insulator on the channel with PET-MAD, 10 runs (254 atoms): 1,267 to 2,051 s each on 16 vCPUs (AMD EPYC).", "r²SCAN relaxation of the stack in our DFT code, 10 runs (254 atoms): 159 to 677 s each on 16 vCPUs (AMD EPYC, Intel Xeon)."]}